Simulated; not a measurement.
{"formula": "Cs4PbBr6", "space_group": "R-3c", "property": "Bader charges", "method": {"name": "r²SCAN+rVV10, with Bader's analysis of the density", "program": "our DFT code", "known_error": "In our tests on over 100 crystals, our DFT code's and VASP's mean charges of an element differed by 0.01 e in the median, and by about 0.3 e at most, in perchlorates, where our DFT code's match a calculation with all the electrons."}, "notes": ["A Bader charge is not an oxidation state: in a salt it's usually smaller, and in an alloy it also counts how the atoms share the space.", "Our own script averages the atoms' charges, and gives any maximum of the density on a bond between two like atoms of a non-metal or metalloid to those atoms.", "The values leave out spin–orbit coupling.", "The remaining notes are on the crystal's structure and ground state.", "Without spin–orbit coupling, the gap in r²SCAN+rVV10 of a halide of Tl or Pb is typically about 10% too narrow.", "With spin–orbit coupling a gap in r²SCAN+rVV10 is usually too narrow, so it needn't be nearer the real one than the gap without."], "structure": {"cell": {"a": 13.597, "c": 17.244}, "sites": [["Cs", "6a", 0, 0, 0.25], ["Cs", "18e", 0.3769, 0, 0.25], ["Pb", "6b", 0, 0, 0], ["Br", "36f", 0.0297, 0.1948, 0.398]], "relaxed_in": "r²SCAN+rVV10", "starting_structure": "a measured one from the Crystallography Open Database"}, "values": {"mean_charges_e": {"Cs": 0.84, "Pb": 1.15, "Br": -0.75}, "mean_basin_volumes_Å3": {"Cs": 39.1, "Pb": 24.7, "Br": 42.9}}, "ground_state": {"method": "r²SCAN+rVV10", "program": "our DFT code", "energy_above_hull_meV_per_atom": 0, "magnetic_order": "none"}, "notes_on_the_results": {"notes": ["The basins leave out 5% of the cell, where the density is under 0.001 electrons per bohr³."]}, "run_times": {"this_property": ["Our DFT code, r²SCAN+rVV10 single point with Bader charges (22 atoms, 54 k-points): 17 s on 16 vCPUs (AMD EPYC)."]}}